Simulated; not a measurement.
{"formula": "Ba8Ge2P", "space_group": "C2/m", "property": "plasma frequency and Fermi velocity", "method": {"name": "r²SCAN", "program": "The DFT code and BoltzTraP2 26.3.1", "known_error": "In our tests on 28 metals, its plasma frequencies missed the measured ones by 13% in the median and were mostly too high, most of all in the magnets Fe and FeSn, at 1.7 and 2.6 times the measured."}, "notes": ["BoltzTraP2 interpolated the bands from 352 irreducible k-points. The sums over the Fermi surface are at 300 K, without spin–orbit coupling. The plasma frequency is Drude's, unscreened. All electrons are taken to have one mean free path λ, which isn't calculated. Correlations that make electrons heavier are left out.", "These are the figures of the magnetic order that is given, and can change much with that order."], "caution": "The crystal's structure or ground state is in some doubt; see the notes after the results.", "structure": {"cell": {"a": 23.049, "b": 5.385, "c": 7.708, "beta": 104.3}, "sites": [["Ba", "4i", 0.0894, 0, 0.4164], ["Ba", "4i", 0.1679, 0, 0.9816], ["Ba", "4i", 0.2744, 0, 0.6655], ["Ba", "4i", 0.4572, 0, 0.1739], ["Ge", "4i", 0.3175, 0, 0.2686], ["P", "2a", 0, 0, 0]], "relaxed_in": "r²SCAN", "starting_structure": "a calculated one from the Alexandria database"}, "values": {"plasma_frequency_eV": 1.22, "rms_fermi_velocity_1e5_m_per_s": 2.7, "resistivity_times_mean_free_path_1e-16_ohm_m2": 94.4, "lowest_plasma_frequency_eV": 0.88, "highest_plasma_frequency_eV": 1.5, "resistivity_times_mean_free_path_along_best_axis_1e-16_ohm_m2": 68.7, "resistivity_times_mean_free_path_along_worst_axis_1e-16_ohm_m2": 155, "spin_polarisation_of_current_percent": 14}, "ground_state": {"method": "r²SCAN", "program": "dft", "energy_above_hull_meV_per_atom": 77, "magnetic_order": "ferromagnetic", "kind_of_order_is_decided_in_this_method": false}, "notes_on_the_results": {"notes": ["The plasma frequency is 1.50 eV along b, 1.20 at 8° from [10−1] and 0.88 at 24° from the normal to the ab plane, with a root mean square of 1.22.", "The resistivity times λ is 68.7 × 10⁻¹⁶ Ω m² along b, 92.8 at 19° from a and 155 at 19° from the normal to the ab plane, with a harmonic mean of 94.4.", "The mean plasma frequency is 0.92 eV for the majority spin and 0.80 eV for the minority spin, which add in squares. In these sums the two spins have 0.18 and 0.15 states per eV and atom, with root-mean-square velocities of 2.80 and 2.58 × 10⁵ m/s. With one relaxation time, the current's spin polarisation is 14%, in favour of the majority spin.", "The remaining notes are on the crystal's structure and ground state.", "DFT often gives a metal weak moments that the real one lacks, so this one's may not be real."]}, "run_times": {"this_property": ["r²SCAN single point with band energies, 5 runs (11 atoms, 225 k-points, spin-polarised): from 34 s (bands at 137 k-points) to 2.5 min (bands at 320 k-points) on 16 vCPUs, summing to 8.3 min.", "BoltzTraP2, band interpolation and Boltzmann transport, 3 runs (11 atoms, 10 bands): from 2 s (58 irreducible k-points) to 4 s (352 irreducible k-points) on 4 vCPUs (AMD EPYC), summing to 10 s.", "Together these used 2.2 vCPU-hours."]}}